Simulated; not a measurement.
{"formula": "NaPbF3", "space_group": "R3c", "property": "electric field gradients and quadrupole couplings", "method": {"name": "r²SCAN", "program": "dft", "known_error": "In our tests on 74 crystals, 83 quadrupole couplings of various elements lay typically 10% from the measured ones, and within 25% four times in five, though small ones can be far off."}, "notes": ["The gradients are for atoms at rest. Vzz is the tensor's principal value of largest size. A coupling is the size of eQVzz/h, for the isotope's tabulated quadrupole moment Q (Stone, IAEA, INDC(NDS)-0833, 2021).", "Spin–orbit coupling is left out, which can move the gradients at and beside Pb. In our tests it moved some heavy elements' by next to nothing, and Bi's in Bi₂Se₃ by over half.", "We haven't compared a gradient at Pb with measurement, so the known error doesn't cover it.", "The remaining notes are on the crystal's structure and ground state.", "Without spin–orbit coupling, the gap in r²SCAN of a halide of Tl or Pb is typically about 10% too narrow.", "With spin–orbit coupling a gap in r²SCAN is usually too narrow, so it needn't be nearer the real one than the gap without."], "values": {"sites": {"Na": {"Vzz_1e21_V_per_m2": 0.63, "asymmetry": 0.0, "Vzz_axis": "along c", "isotope": "23Na", "quadrupole_coupling_size_MHz": 1.57, "highest_NQR_line_MHz": 0.787}, "Pb": {"Vzz_1e21_V_per_m2": -12.7, "asymmetry": 0.0}, "F": {"Vzz_1e21_V_per_m2": 4.41, "asymmetry": 0.43}}}, "structure": {"cell": {"a": 6.106, "c": 14.682}, "sites": [["Na", "6a", 0, 0, 0], ["Pb", "6a", 0, 0, 0.2235], ["F", "18b", 0.0455, 0.2927, 0.1087]], "relaxed_in": "r²SCAN", "starting_structure": "a calculated one, made by putting other elements into a structure from the Materials Project or the Crystallography Open Database and relaxing it with the learned potential PET-OMat"}, "ground_state": {"method": "r²SCAN", "program": "dft", "energy_above_hull_meV_per_atom": 19, "magnetic_order": "none"}, "run_times": {"this_property": ["r²SCAN single point with electric field gradients (10 atoms, 6×6×6 k-mesh): 16 s on 4 vCPUs (Intel Xeon)."]}}